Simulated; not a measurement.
{"property": "how strain changes a hop's barrier", "host": "rhombohedral LaAlO3", "formula": "LaAlO3", "defect": "an interstitial Pt", "symbol": "Pt_i", "method": "Plane-wave PAW DFT, in a supercell of 160 sites with one k-point away from Γ, Gaussian smearing of 0.01 eV and no symmetry, at 0 K and without vibrations, dispersion or spin–orbit coupling. The starts are the lowest form and the highest saddle of the lowest path for long-range travel that a search with elastic bands had found in r²SCAN, without strain and with an older build. r²SCAN relaxed the atoms to 0.005 eV/Å without strain, and to 0.01 at each strain of the series. The saddle, to twice those forces, came from a minimum-mode search that tested its curvature and order once but not its ends, and was mostly followed by relaxations across that mode and our own Newton steps along it. HSE06 and PBEsol each moved the atoms again, without strain. Each method has its own lattice and elastic constants, and its cutoff's middle is 570 eV in r²SCAN, 510 eV in HSE06 and 510 eV in PBEsol. Each relaxed cell was searched for lower electronic states. A strained one starts from the unstrained structure and magnetic order, so another form may come lower under strain. Dipoles come from the stress less the perfect supercell's, averaged over the defect's own symmetry. Charged formation energies have Kumagai and Oba's correction, with r²SCAN's static permittivity and its slope in the strain. Their dipoles take the band edge's own slope, in place of the program's estimated offset. A barrier is a plain difference of energies.", "known_error": "This kind missed its check against measurements. The main methods missed five measured migration volumes, all small, by 93% of their mean size on average. Only one was in a host with a gap, germanium, where r²SCAN has the right sign but over twice the size. No saddle's anisotropy was checked. A migration volume can depend on the supercell's size, mostly in oxides and Ge. In r²SCAN a larger supercell changed 13 of 77 migration volumes by over 10% and 0.5 Å³, with a median of 19% among those. Ten of them were among the 32 in oxides, and two among the five in Ge.", "definitions": "Strain and stress are positive in tension. The conventional cell's a lies along x and its b in the plane of x and y, and tensors are listed as xx, yy, zz, yz, xz and xy. The elastic dipole is minus the formation energy's slope in the strain, with the atoms' chemical potentials fixed. The relaxation volume is that energy's slope in the pressure, where 1 Å³ is 6.24 meV/GPa. It's the crystal's change of volume at a fixed number of sites. An atom's listed neighbours are only its nearest, and may leave out bonds that are over about a tenth longer. A charged defect's values depend on where its electrons go, and have the Fermi level tied to the valence band's top unless they name the conduction band. Where a strain splits either edge, dipoles and slopes take its mean. The barrier is the saddle's energy over the lowest form's, which needn't lie beside it, and leaves out the defect's formation. The migration dipole is the saddle's less the mean over the lowest form's orientations, and a positive migration volume means that pressure raises the barrier. Under biaxial strain the crystal is a film on the named plane with a free face, and under uniaxial stress a bar along the named direction with free sides, both by linear elasticity. Slopes are for the printed orientation under each equivalent plane or direction. The series takes at each sign the one that lowers the energy most, as if the defect could turn, and does so for the form and the saddle separately, so it gives the easiest copy of this hop, which needn't be enough for long-range travel. The barrier's slopes hold only while a strain splits the lowest form's orientations by less than kT.", "notes": ["This host's stress is far from linear in a strain of 1%, so its elastic constants, and the volumes and slopes that rest on them, are rough.", "Another path's top lay within 0.15 eV of this saddle, and could come lower under strain.", "This charge needn't be the stable one at a given Fermi level.", "The series changes the barrier by more than the margin at which the search met another saddle on this path. No such rival was strained, so at the larger strains this needn't be the barrier to travel.", "The series has no value for the lowest form at a biaxial strain of -2%, a biaxial strain of -1% and a uniaxial strain of -1%, since the whole supercell distorted, so the strained host may not be stable around it.", "The test that the saddle is of first order didn't settle.", "At a uniaxial strain of +1% in r²SCAN, the saddle may have changed its form, as its energy is 17 meV higher than the stresses account for.", "The series has no value for the saddle at a biaxial strain of -2%, since the whole supercell distorted, so the strained host may not be stable around it."], "host_crystal": {"space_group": "R-3c", "a_b_c_Å": {"r²SCAN": [5.369, 5.369, 13.111], "HSE06": [5.359, 5.359, 13.07], "PBEsol": [5.354, 5.354, 13.05]}, "volume_per_atom_Å3": {"r²SCAN": 10.91, "HSE06": 10.83, "PBEsol": 10.8}, "bulk_modulus_GPa": {"r²SCAN": 200, "HSE06": 200, "PBEsol": 195}, "elastic_constants_in_r²SCAN_GPa": {"C11": 335, "C12": 164, "C13": 95, "C14": 47, "C24": -47, "C33": 427, "C44": 114, "C56": 47, "C66": 86}, "band_gap_eV": {"r²SCAN": 4.39, "HSE06": 5.46, "PBEsol": 3.94}, "gap_under_pressure_meV_per_GPa": {"r²SCAN": -5.9, "HSE06": -9.1, "PBEsol": -7.3}}, "lowest_form": {"charge": 2, "net_spin_μB": 0, "structure_in_r²SCAN": {"point_group_within_0.1_Å": "-1", "in_words": "One Pt lies between the sites, with 4 O at 1.99 to 2.00 Å, 2 La at 2.55 Å and 4 Al at 2.77 Å. The host's other largest moves are La by 0.65 Å and La by 0.65 Å.", "nearest_atoms_Å": ["Pt 0.00 0.00 0.00", "O 0.07 1.59 1.20", "O -0.07 -1.59 -1.20", "O 1.48 0.78 -1.09", "O -1.48 -0.78 1.09", "La -1.79 1.07 -1.47", "La 1.79 -1.07 1.47", "Al 1.39 -0.80 -2.25", "Al 1.38 2.40 0.00", "Al -1.38 -2.40 0.00", "Al -1.39 0.80 2.25"]}, "Bader_charges_and_volumes_in_r²SCAN": "Pt +0.75 e and 13.2 Å³; the perfect host's Al +2.60 e and 3.0 Å³; the perfect host's La +2.14 e and 16.6 Å³; the perfect host's O -1.58 e and 11.6 Å³", "elastic_dipole_eV": {"r²SCAN": [30.1, 26.2, 33.6, -4.7, 8.4, -2.7], "HSE06": [28.6, 26.3, 34.5, -4.9, 8.7, -1.8], "PBEsol": [26.7, 25.9, 34.2, -4.1, 7.6, -0.5]}, "relaxation_volume_Å3": {"r²SCAN": 23.9, "HSE06": 23.8, "PBEsol": 23.6}, "relaxation_volume_with_the_Fermi_level_at_the_conduction_band_Å3": {"r²SCAN": 22.0, "HSE06": 20.9, "PBEsol": 21.3}}, "saddle": {"charge": 2, "net_spin_μB": 0, "structure_in_r²SCAN": {"point_group_within_0.1_Å": "1", "in_words": "One Pt lies between the sites, with 3 O at 1.88 to 2.00 Å, 1 Al at 2.17 Å and 1 La at 2.50 Å. One Al has 3 O at 1.66 to 1.71 Å, 1 Pt at 2.17 Å and 1 La at 2.77 Å, and lies 0.78 Å from a site of Al, which in the perfect crystal has 6 neighbours at a mean 1.90 Å. The host's other largest moves are O by 0.63 Å, La by 0.56 Å, O by 0.54 Å and O by 0.40 Å.", "nearest_atoms_Å": ["Al 0.82 -0.67 -0.24", "Pt -0.82 0.67 0.24", "O 0.48 -2.08 -1.06", "O 1.69 -0.84 1.19", "O 1.59 0.44 -1.30", "O 0.51 1.76 1.01", "O -1.40 0.07 -1.52", "O -1.13 -1.20 0.90", "La -2.96 1.49 1.25", "La 3.10 -1.87 -1.25", "O 1.61 3.88 1.19"]}, "Bader_charges_and_volumes_in_r²SCAN": "Pt +0.42 e and 15.3 Å³; Al +2.53 e and 3.0 Å³", "elastic_dipole_eV": {"r²SCAN": [48.3, 40.8, 41.6, 6.3, -7.2, 0.0], "HSE06": [45.7, 41.1, 43.9, 5.2, -7.0, 1.0], "PBEsol": [42.5, 38.7, 42.8, 4.4, -7.8, 2.0]}, "relaxation_volume_Å3": {"r²SCAN": 34.9, "HSE06": 34.9, "PBEsol": 33.9}, "relaxation_volume_with_the_Fermi_level_at_the_conduction_band_Å3": {"r²SCAN": 33.0, "HSE06": 32.0, "PBEsol": 31.5}}, "hop": {"largest_moves_between_its_ends": "Pt by (0.0, 0.2, -2.2) Å and O by (-0.3, -0.5, -0.7) Å", "barrier_eV": {"r²SCAN": 3.99, "HSE06": 4.25, "PBEsol": 3.87}, "migration_dipole_eV": {"r²SCAN": [20.2, 12.6, 8.1, 6.3, -7.2, 0.0], "HSE06": [18.3, 13.7, 9.5, 5.2, -7.0, 1.0], "PBEsol": [16.3, 12.5, 8.6, 4.4, -7.8, 2.0]}, "migration_volume_Å3": {"r²SCAN": 11.0, "HSE06": 11.1, "PBEsol": 10.3}, "slopes_of_the_barrier": {"meV_per_%_of_biaxial_strain": {"(0 0 1)": {"r²SCAN": -293, "HSE06": -277, "PBEsol": -246}}, "meV_per_%_of_strain_under_uniaxial_stress": {"[1 0 0]": {"r²SCAN": -84, "HSE06": -64, "PBEsol": -22}, "[1 1 0]": {"r²SCAN": -97, "HSE06": -112, "PBEsol": -131}, "[0 1 0]": {"r²SCAN": -17, "HSE06": -7, "PBEsol": 58}}}, "classical_rates_with_an_assumed_prefactor_of_1e13_per_s": {"at_400_°C": {"log10_of_hops_per_s": {"r²SCAN": -16.9, "HSE06": -18.8, "PBEsol": -16.0}, "factor_at_1_GPa_of_pressure": {"r²SCAN": 0.31, "HSE06": 0.3, "PBEsol": 0.33}, "range_of_the_methods_in_decades": 2.8}}}, "agreement_of_the_methods": "Each of the defect's volumes and slopes has 3 methods. Of the 9 that aren't close to zero, they differ on the sign of 1 (the uniaxial slope for the barrier on [0 1 0]), and their range is a median 7% of the largest size.", "series_in_r²SCAN": {"hydrostatic_pressure": {"volume_change_%": [-1.5, 0.0, 1.5], "pressure_GPa": [3.11, 0.0, -2.89], "lowest_form": {"mean_distance_from_Pt_to_its_4_nearest_O_Å": [1.991, 1.995, 2.0]}, "saddle": {"mean_distance_from_Pt_to_its_3_nearest_O_Å": [1.94, 1.945, 1.951]}, "barrier_eV": [4.203, 3.993, 3.788]}, "biaxial_strain_on_(0 0 1)": {"strain_%": [-2.0, -1.0, 0.0, 1.0, 2.0], "stress_GPa": [-9.87, -4.75, 0.0, 4.41, 8.51], "volume_change_per_unit_strain": 1.56, "lowest_form": {"mean_distance_from_Pt_to_its_4_nearest_O_Å": [null, null, 1.995, 2.0, 2.005]}, "saddle": {"mean_distance_from_Pt_to_its_3_nearest_O_Å": [null, 1.938, 1.945, 1.951, 1.958]}, "barrier_eV": [null, null, 3.993, 3.677, 3.355]}, "uniaxial_stress_along_[1 0 0]_unless_another_is_named": {"strain_%": [-1.0, 0.0, 1.0], "stress_GPa": [-2.92, 0.0, 3.09], "volume_change_per_unit_strain": 0.35, "lowest_form": {"mean_distance_from_Pt_to_its_4_nearest_O_Å": [null, 1.995, 1.995]}, "saddle": {"direction": ["[0 1 0]", null, "[1 1 0]"], "mean_distance_from_Pt_to_its_3_nearest_O_Å": [1.942, 1.945, 1.948]}, "barrier_eV": [null, 3.993, 3.977]}}, "run_times": ["r²SCAN relaxation and search for lower states of the perfect supercell, in the DFT code (160 atoms): 339 s on 8 vCPUs (AMD EPYC).", "r²SCAN relaxation and search for lower states, in the DFT code (161 atoms): 401 s on 8 vCPUs (AMD EPYC 9755).", "r²SCAN relaxations and searches for lower states under strain of the perfect supercell, in the DFT code, 5 runs (160 atoms): 477 to 950 s each on 8 vCPUs (AMD EPYC).", "r²SCAN relaxations and searches for lower states under strain, in the DFT code (161 atoms): 2,775 s on 8 vCPUs (AMD EPYC 9755).", "r²SCAN saddle search and search for lower states, in the DFT code (161 atoms): 1,821 s on 8 vCPUs (AMD EPYC 9755).", "r²SCAN saddle searches and searches for lower states under strain, in the DFT code (161 atoms): 8,826 s on 8 vCPUs (AMD EPYC 9755).", "HSE06 relaxation and search for lower states of the perfect supercell, in the DFT code (160 atoms): 37 s on one H200.", "HSE06 relaxation and search for lower states, in the DFT code (161 atoms): 34 s on one H100.", "HSE06 saddle search and search for lower states, in the DFT code (161 atoms): 65 s on one H100.", "PBEsol relaxation and search for lower states of the perfect supercell, in the DFT code (160 atoms): 165 s on 8 vCPUs (AMD EPYC).", "PBEsol relaxation and search for lower states, in the DFT code (161 atoms): 234 s on 8 vCPUs (AMD EPYC 9755).", "PBEsol saddle search and search for lower states, in the DFT code (161 atoms): 498 s on 8 vCPUs (AMD EPYC 9755)."]}